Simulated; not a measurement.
{"formula": "BaGa4Se7", "space_group": "Pc", "property": "relaxed structure and ground state", "method": {"name": "revPBE+D3", "program": "dft", "in_general": "The crystal is relaxed with density functional theory in a plane-wave PAW code, using revPBE+D3, with spin. That is revPBE, a GGA functional, with the D3(BJ) correction for dispersion forces. DFT starts from a learned potential's guess (PET-MAD or PET-OMat) where that lies near the starting structure, and from the starting structure too where the guess goes far. A few collinear magnetic orders are tried wherever a moment survives, and the relaxation keeps the starting symmetry unless such an order lowers it. All this is at 0 K, for perfectly ordered crystals, without zero-point energy, spin–orbit coupling or a Hubbard U."}, "structure": {"cell": {"a": 7.617, "b": 6.485, "c": 14.589, "beta": 121.19}, "sites": [["Ba", "2a", 0, 0.1538, 0], ["Ga", "2a", 0.072, 0.3372, 0.3204], ["Ga", "2a", 0.327, 0.1396, 0.821], ["Ga", "2a", 0.5599, 0.3278, 0.307], ["Ga", "2a", 0.5683, 0.4953, 0.0484], ["Se", "2a", 0.2393, 0.3853, 0.5088], ["Se", "2a", 0.234, 0.4881, 0.7357], ["Se", "2a", 0.4637, 0.0034, 0.218], ["Se", "2a", 0.5663, 0.1342, 0.0104], ["Se", "2a", 0.7511, 0.4638, 0.7467], ["Se", "2a", 0.7897, 0.3414, 0.497], ["Se", "2a", 0.9888, 0.0125, 0.7657]], "relaxed_in": "revPBE+D3", "starting_structure": "a measured one from the Crystallography Open Database", "before_relaxation": {"space_group": "Pc", "cell": {"a": 7.625, "b": 6.511, "c": 14.702, "beta": 121.24}, "sites": [["Ba", "2a", 0, 0.1465, 0], ["Ga", "2a", 0.0712, 0.3417, 0.3184], ["Ga", "2a", 0.3265, 0.1368, 0.8212], ["Ga", "2a", 0.5567, 0.3341, 0.3055], ["Ga", "2a", 0.5639, 0.4928, 0.0464], ["Se", "2a", 0.2354, 0.3901, 0.5042], ["Se", "2a", 0.2345, 0.4822, 0.7367], ["Se", "2a", 0.4666, 0.008, 0.2231], ["Se", "2a", 0.558, 0.1367, 0.0075], ["Se", "2a", 0.747, 0.4693, 0.7423], ["Se", "2a", 0.7815, 0.3494, 0.4932], ["Se", "2a", 0.9936, 0.0052, 0.7657]]}}, "values": {"volume_Å3_per_atom": 25.69, "density_g_per_cm3": 5.22, "formation_energy_eV_per_atom": -0.871, "band_gap_eV": 1.71, "least_direct_gap_eV": 1.71, "magnetic_order": "none"}, "measured": ["Measured at 93 K: a = 7.625 Å, b = 6.511 Å, c = 14.702 Å and β = 121.24° (Yao et al., Inorganic Chemistry, 2010; COD 4316718). The relaxed volume is 1.2% smaller. In the measured cell, the relaxed fractional coordinates put every atom within 0.09 Å of its measured place."], "notes_on_the_results": {"notes": ["Relaxed BaGa₄Se₇: space group Pc, 24 atoms in the primitive cell, 25.69 Å³ per atom, 5.22 g/cm³", "Neighbours: Ba has 12 Se at 3.39 to 4.24 Å [BaSe₁₂ anticuboctahedron]. Ga1, Ga2, Ga3 and Ga4 have 4 Se at 2.38 to 2.50 Å [GaSe₄ tetrahedron, angles 98 to 127°]. Se1, Se3, Se4 and Se7 have 2 Ga at 2.38 to 2.41 Å (96 to 101° apart) and 2 Ba (1 at 3.39 to 3.50 and 1 at 3.91 to 4.24 Å). Se2 and Se5 have 3 Ga at 2.43 to 2.50 Å and 1 Ba at 3.75 Å. Se6 has 2 Ga at 2.39 and 2.42 Å (100° apart) and 2 Ba at 3.58 and 3.63 Å. The shortest Ga–Ga distance is 3.57 Å.", "Formation energy: −0.871 eV per atom, from bcc Ba (space group Im-3m), α-Ga (space group Cmce) and trigonal Se (space group P3_121).", "Magnetism: no moments survive from a start with parallel spins.", "Band gap (revPBE+D3): 1.71 eV, direct, at Γ."]}, "run_times": {"this_calculation": ["The learned potential PET-MAD, first guess at the structure, which DFT may not use (24 atoms): 13 s on 4 vCPUs (AMD EPYC).", "revPBE+D3 single point (24 atoms, 18 k-points, spin-polarised): 69 s on 4 vCPUs (Intel Xeon).", "revPBE+D3 single point (24 atoms, 72 k-points): 25 s on 16 vCPUs (AMD EPYC).", "revPBE+D3 relaxation (24 atoms, 18 k-points, 6 steps): 19 s on 16 vCPUs (AMD EPYC).", "revPBE+D3 single point with band energies (24 atoms, 18 k-points, bands at 55 k-points): 1.8 min on 16 vCPUs (Intel Xeon).", "revPBE+D3 single point with band energies, 2 runs (24 atoms, 18 k-points): 46 s (bands at 8 k-points) and 75 s (bands at 13 k-points) on 4 vCPUs (Intel Xeon).", "s-dftd3, D3 dispersion energies at several volumes (24 atoms): 1 s on 4 vCPUs (AMD EPYC).", "Together these used 53 vCPU-minutes."]}}